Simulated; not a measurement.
{"formula": "Sc5TiAl6", "space_group": "Immm", "property": "magnetic ordering temperature, exchange couplings and magnons", "method": {"name": "r²SCAN linear response, with a classical Monte Carlo", "program": "The DFT code and UppASD 6.0.2"}, "notes": ["The spins are turned slightly, with all the electrons free to relax, and the energy is mapped on E = −Σ J e·e over pairs of unit vectors, so a positive J favours parallel spins.", "The Curie–Weiss temperature is much rougher than an ordering temperature, and can have the wrong sign where couplings compete.", "A coupling's neighbours are the number of such pairs that an atom of its first site has, on average.", "The remaining notes are on the crystal's structure and ground state.", "r²SCAN can give a metal moments that are too large, or that the real one lacks, and can choose the wrong order."], "caution": "Some of these results are doubtful; see the notes after them.", "values": {"neel_temperature_K": 122, "mean_field_temperature_K": 209, "curie_weiss_temperature_K": 14, "model_keeps_the_order": true, "magnon_bandwidth_meV": 228, "fastest_magnon_speed_km_per_s": 80, "mean_spins_with_what_they_induce_μB": {"Ti": 0.73}, "chief_couplings": [{"pair": "Ti–Ti", "distance_Å": 4.77, "neighbours": 2, "spins": "parallel", "J_meV": 15.3}, {"pair": "Ti–Ti", "distance_Å": 6.57, "neighbours": 2, "spins": "opposed", "J_meV": -4.1}, {"pair": "Ti–Ti", "distance_Å": 8.12, "neighbours": 4, "spins": "opposed", "J_meV": -2.3}, {"pair": "Ti–Ti", "distance_Å": 8.2, "neighbours": 8, "spins": "half opposed", "J_meV": -1.8}, {"pair": "Ti–Ti", "distance_Å": 9.53, "neighbours": 2, "spins": "parallel", "J_meV": 2.2}]}, "structure": {"cell": {"a": 4.766, "b": 6.572, "c": 14.259}, "sites": [["Sc", "2a", 0, 0, 0], ["Sc", "4i", 0, 0, 0.3291], ["Sc", "4j", 0.5, 0, 0.1642], ["Ti", "2d", 0.5, 0, 0.5], ["Al", "4h", 0, 0.2292, 0.5], ["Al", "8l", 0, 0.2596, 0.1627]], "relaxed_in": "r²SCAN", "starting_structure": "a calculated one from the Alexandria database"}, "ground_state": {"method": "r²SCAN", "program": "dft", "energy_above_hull_meV_per_atom": 43, "magnetic_order": "antiferromagnetic"}, "notes_on_the_results": {"notes": ["In this calculation it is a metal.", "All of one atom's couplings add up to: Ti +54.8 meV. In such a sum each counts as positive where it favours this order. The model fades them out between 12 and 24 Å, and each sum is of the faded ones, though the chief couplings are given whole. In the model, parallel spins lie 25 meV per spin above this order, with the structure held.", "In the model this order is stable against every small turn, so no spiral, canting or other order lies lower.", "Moments this small change their size as they turn, which the model leaves out, so the temperatures may be wrong by a factor of two or more.", "The magnons are from linear spin-wave theory without anisotropy. The long waves' speed in the slowest direction couldn't be settled. The higher magnons would be broadened by the electrons' spin flips. The model holds these small moments at a fixed size, so its magnons may be far off.", "The response is on a k-mesh of 240 points, with a smearing of 0.1 eV.", "A metal's distant couplings converge slowly. In our test on 142 metals of up to 16 atoms, by the force theorem, a k-mesh 1.5 times as fine, with the couplings faded out by 36 Å, changed the mean-field temperature by a median 1%. It changed those stiffnesses and magnon speeds that we would give as values by a median 3%, and one in ten by over 14%, and it reversed the order's stability against small turns in 9 of the metals."]}, "run_times": {"this_property": ["r²SCAN single point (24 atoms, 36 k-points, spin-polarised, light settings): 12 s on 16 vCPUs (Intel Xeon).", "r²SCAN single point with exchange couplings (24 atoms, 240 k-points, spin-polarised): 26 min on 16 vCPUs (Intel Xeon).", "UppASD, classical Heisenberg Monte Carlo temperature scan with the model's ground state and spin waves (2 spins and 242 couplings per cell, supercells of some thousands of spins): 2.2 min on 2 vCPUs (AMD EPYC).", "Together these used 7.0 vCPU-hours."]}}